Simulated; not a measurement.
{"step": "Al(N(CH3)2)Br* → AlBr* + N(CH3)2*", "face": "D0₂₃-ZrAl₃(110)", "about": "Part of a network of reactions for the thermal atomic layer deposition of ZrAl3 on itself. The slab was cut from the crystal at rev-vdW-DF2's lattice (a = 4.007, c = 17.296 Å), and is 8.6 Å thick, with its lowest 57% of atoms held and Al outermost. In rev-vdW-DF2 it had the lowest surface energy of 26 endings of 5 low-index faces that aren't polar, each in its smallest cell, at chemical potentials midway between those of the film's equilibria with its two neighbouring solids. In rev-vdW-DF2's tests of this slab with Cl, CO and an adatom, a finer k-mesh than the energies' moved an energy of adsorption by up to 0.03 eV (1.9%), a wider cell (where the site was the same) by 0.01 eV (0.7%), and more held layers by 0.05 eV (3.6%), where the percentages are of those energies' mean size. The film is taken to be this form of the crystal, though it may grow in another, or be amorphous.", "method": "Plane-wave PAW DFT in our DFT code. rev-vdW-DF2 made the structures and vibrations, from starts that learned potentials proposed, and r²SCAN+rVV10, optB88-vdW and RPBE are single points on those structures. optB88-vdW is close kin to rev-vdW-DF2, so their agreement shows little, and RPBE has no dispersion, so it binds large fragments too weakly. A star marks what is adsorbed. Each fragment is alone in its cell on a clean face, where a film that grows is crowded and rough. Energies are electronic, with no zero-point energy unless they say so. The slab is Al66Zr18, with its lowest 48 atoms held, in a cell of 1.47 nm² by 25 Å, with a dipole correction. Its k-mesh is 2×2 shifted for structures and 3×3 shifted for energies, which are extrapolated from a Gaussian smearing of 0.2 eV. Each energy had a search for lower electronic states. rev-vdW-DF2's also tested for a magnet, and the other methods have spin only where it found one. Wavenumbers are with the slab held still, so by the reduced mass the stretch of a bond to one of its atoms is too low, by up to about half where that atom is much the lighter. Reactants and products are each at their lowest found, and apart, from runs that aren't among those timed here. Atoms count as bonded within 1.22 times the sum of their covalent radii plus 0.1 Å, and hollows of different stacking aren't told apart.", "search": "The learned potential PET-MAD began 18 scans and 40 guesses with the bonds half made, and refined the lowest, which it also tried at 24 other places. Another learned potential climbed from 32 copies of the lowest tops. DFT tried 2 of the lowest paths, and a lower one may exist. Moves between sites and conformers are taken to be faster than the step. One calculator jumped between all these structures, which is the likely cause of any warning on its trajectory's energy.", "known_errors": ["Against 15 barriers of small molecules on Ru, Rh, Ir and NiAl, derived from measurements (three are those of functionals that match molecular beams, one of them RPBE), the mean absolute error was 0.41 eV (46% of the mean size) in rev-vdW-DF2, 0.50 (55%) in r²SCAN+rVV10, 0.35 (39%) in optB88-vdW and 0.16 (18%) in RPBE. On average rev-vdW-DF2 put the 7 from the gas 0.56 eV (77%) too low, the 5 splittings on the surface 0.29 eV (31%) too low and the 3 recombinations 0.28 eV (22%) too high. In rev-vdW-DF2, 29 differences between them of over 0.2 eV (0.87 on average) were 58% off, and 86% had the right sign. So rev-vdW-DF2 missed our pass mark (0.2 eV and 25%, with differences under 50% off and 85% right in sign). RPBE met it. Trends between faces are barely tested. No measured case had a halogen, a precursor or a large ligand, or was on Mo or a silicide.", "In all 26 whole reactions that were checked against tabulated enthalpies (of metal halides, carbonyls and RuO₄), all four methods put the way from the gaseous precursor to the film too far uphill, by a mean 1.6 to 1.9 eV a molecule (47% to 57% of the mean size). Their spread doesn't show this error, and how it's shared among the steps is unknown.", "A random 162 steps were searched again on PET-MAD alone, about three times as hard and from another seed. In rev-vdW-DF2 its top was over 0.1 eV lower (about 14% of a typical barrier) in 24, and that much higher in 11. Only 10 of the lower ones were converged saddles that lead to the products, and those were at most 0.5 eV lower.", "As a test of the program alone, VASP made r²SCAN+rVV10 single points on the same structures for 1099 steps of smaller fragments without spin. Its barriers differed from our DFT code's by a mean 0.004 eV (0.6% of their mean size), and by at most 0.03."], "outcome": "The top is a saddle that was converged on DFT's forces, with a negative curvature along its mode. DFT relaxations from its two sides gave the structures before and after it. Those could stop at 0.05 eV/Å, so either may be a shelf and no true minimum.", "top_above_the_reactants_eV": {"rev-vdW-DF2": 0.91, "r²SCAN+rVV10": 0.99, "optB88-vdW": 0.92, "RPBE": 0.79, "range": "0.20 eV, 22% of their mean size (0.08 eV without RPBE)"}, "reaction_energy_eV": {"rev-vdW-DF2": 0.17, "r²SCAN+rVV10": 0.1, "optB88-vdW": 0.2, "RPBE": 0.05, "range": "0.15 eV, 115% of their mean size (0.10 eV without RPBE)", "signs": "agree"}, "rates": {"about": "By transition-state theory, at kT/h over the highest in free energy of the top and the two sides, with no tunnelling, diffusion or count of equivalent paths. Where two fragments meet, a constant is per site, and is to be multiplied by both coverages. The adsorbate's atoms vibrate harmonically on a rigid slab, with imaginary modes and those under 50 cm⁻¹ raised to that, which understates the entropy of what is loosely bound.", "°C": [200, 300, 400], "forward": {"rev-vdW-DF2_zero_point_change_to_the_top_eV": -0.05, "rev-vdW-DF2_prefactor_over_the_top_at_300_°C_per_s": "2.1e+13", "log10_rate_constant_per_s": {"rev-vdW-DF2": [4.0, 5.7, 6.9], "r²SCAN+rVV10": [3.2, 5.0, 6.3], "optB88-vdW": [4.0, 5.7, 6.8], "RPBE": [5.4, 6.8, 7.8], "range": [2.2, 1.8, 1.5], "range_without_RPBE": [0.8, 0.7, 0.6]}}, "backward": {"rev-vdW-DF2_zero_point_change_to_the_top_eV": -0.03, "rev-vdW-DF2_prefactor_over_the_top_at_300_°C_per_s": "1.5e+13", "log10_rate_constant_per_s": {"rev-vdW-DF2": [5.6, 6.9, 7.9], "r²SCAN+rVV10": [4.1, 5.7, 6.8], "optB88-vdW": [5.9, 7.2, 8.1], "RPBE": [5.7, 7.0, 8.0], "range": [1.8, 1.5, 1.3], "range_without_RPBE": [1.8, 1.5, 1.3]}}}, "in_rev-vdW-DF2": {"apart": {"Al(N(CH3)2)Br*": "Al to 4 Al and 1 Zr; N to 1 Al", "AlBr*": "Al to 5 Al", "N(CH3)2*": "N to 2 Al"}, "along_the_path": {"before": {"eV_against_the_top_on_the_structures_mesh": -0.82, "parting_Al1–N7_Å": 1.97, "bonded": "Al to 4 Al and 1 Zr; N to 1 Al"}, "top": {"eV_against_the_top_on_the_structures_mesh": 0.0, "parting_Al1–N7_Å": 3.1, "bonded": "Al to 3 Al and 1 Zr; N to 1 Al"}, "after": {"eV_against_the_top_on_the_structures_mesh": -0.78, "parting_Al1–N7_Å": 4.08, "bonded": "Al to 3 Al and 1 Zr; N to 2 Al"}}, "at_the_top": {"bonds_to_the_slab_Å": {"Al1–Zr(s)": [2.67], "Al1–Al(s)": [2.8, 2.91, 2.93], "N7–Al(s)": [1.86]}, "own_bonds_Å": {"Al1–Br2": 2.29, "C3–N7": 1.46, "N7–C8": 1.46}, "bader_charge_e": -0.98, "bader_charges_e": {"Al1": 0.55, "Br2": -0.76, "C3": 0.32, "N7": -1.38, "C8": 0.33}, "work_function_eV": {"clean": 4.21, "with_it": 4.26}, "d_band_centre_of_the_bonded_atoms_when_clean_eV": 1.24, "largest_move_of_a_slab_atom_Å": 0.18, "wavenumbers_cm-1": "126i 26 32 62 92 111 126 136 160 221 234 266 282 443 489 935 1038 1068 1112 1133 1226 1387 1408 1411 1425 1441 1461 2854 2865 2899 2908 2963 2987", "structure_Å": "Al1 0.00 0.00 1.17; Br2 -0.64 -0.04 3.36; C3 2.74 1.47 2.57; H4 3.68 1.95 2.91; H5 2.24 2.16 1.88; H6 2.11 1.35 3.47; N7 3.00 0.18 1.93; C8 3.63 -0.75 2.85; H9 4.60 -0.35 3.23; H10 3.83 -1.71 2.36; H11 2.98 -0.94 3.73; Zr(s) 0.28 0.18 -1.48; Al(s) 2.73 -0.33 0.16; Al(s) 0.81 -2.42 0.03; Al(s) -2.38 0.74 -0.32"}}, "run_times": ["a search for a fragment's poses with the learned potential PET-MAD (95 atoms): 603 s on 16 vCPUs (AMD EPYC).", "a search for a step's saddles with the learned potential PET-MAD (95 atoms): 924 s on 16 vCPUs (AMD EPYC).", "rev-vdW-DF2 search for a saddle and its ends in our DFT code, with the learned potential PET-MAD choosing the steps (95 atoms): 1,743 s on 16 vCPUs (Intel Xeon).", "rev-vdW-DF2 relaxation of a slab in our DFT code (84 atoms): 34 s on 16 vCPUs (Intel Xeon).", "rev-vdW-DF2 single point on a slab in our DFT code, with a search for lower electronic states, 3 runs (84 to 95 atoms): 63 to 272 s each on 16 vCPUs (AMD EPYC, Intel Xeon).", "r²SCAN+rVV10 single point on a slab in our DFT code, with a search for lower electronic states, 2 runs (84 to 95 atoms): 99 to 166 s each on 16 vCPUs (AMD EPYC, Intel Xeon).", "optB88-vdW single point on a slab in our DFT code, with a search for lower electronic states, 2 runs (84 to 95 atoms): 39 to 56 s each on 16 vCPUs (AMD EPYC).", "RPBE single point on a slab in our DFT code, with a search for lower electronic states, 2 runs (84 to 95 atoms): 31 to 114 s each on 16 vCPUs (AMD EPYC, Intel Xeon).", "searches for saddles and their ends with a learned potential, and not DFT (95 atoms): 55 s on one shared H100.", "rev-vdW-DF2 force constants of an adsorbate by finite differences in our DFT code, 2 runs (95 atoms): 371 to 389 s each on 16 vCPUs (AMD EPYC)."]}